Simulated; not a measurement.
{"formula": "AmCm3Zr4O14", "space_group": "R-3m", "property": "electric field gradients and quadrupole couplings", "method": {"name": "r²SCAN", "program": "dft", "known_error": "In our tests on 74 crystals, none a known magnet or with a U, 83 quadrupole couplings lay typically 10% from the measured ones, but small ones can be far off, and in four salts with nearly degenerate d orbitals Fe's Mössbauer splittings were mostly 1.6 to 3 times too large."}, "notes": ["The gradients are for atoms at rest. Vzz is the tensor's principal value of largest size. A coupling is the size of eQVzz/h, for the isotope's tabulated quadrupole moment Q (Stone, IAEA, INDC(NDS)-0833, 2021). A site's number counts its element's sites in the structure's order.", "Spin–orbit coupling is left out, which can move the gradients at and beside Am and Cm. In our tests it moved some heavy elements' by next to nothing, and Bi's in Bi₂Se₃ by over half.", "The gradients are those of the magnetic state, whose order, uneven filling of the orbitals or slight distortion can give a site a gradient or an asymmetry that the structure's symmetry forbids. Where it makes a site's atoms differ, the largest is given. An NQR line leaves out the hyperfine field of that order, which would split it.", "The remaining notes are on the crystal's structure and ground state.", "Nearly all the compounds of Am and Cm from which the hull is built are copies of like elements' compounds, so a missing competing phase is likelier than usual.", "A partly filled 5f shell has several states in r²SCAN, and a calculation can end in one that is up to 0.1 eV per atom above the lowest, with another gap and another ranking of the magnetic orders. In our tests against measurement, r²SCAN bound trivalent americium too weakly, by about 0.8 eV for each Am atom, and tetravalent by 0.4. So it can make americium divalent where it really isn't.", "The ground state's moments on americium are the spins alone, without the orbital moments that spin–orbit coupling brings. In trivalent americium, the usual kind, the orbital moment cancels the spin, so americium may really have no moment.", "r²SCAN puts the filled 5f levels of americium too high and the empty ones too low, so the real gap may be much wider than r²SCAN's, as it was by 1.5 to 2 eV in our tests of three dioxides.", "With spin–orbit coupling a gap in r²SCAN is usually too narrow, so it needn't be nearer the real one than the gap without.", "r²SCAN can choose the wrong magnetic order, or give one to a crystal that really has none."], "caution": "Some of these results are doubtful; see the notes after them.", "structure": {"cell": {"a": 7.549, "c": 18.478}, "sites": [["Am", "3a", 0, 0, 0], ["Cm", "9d", 0.5, 0, 0.5], ["Zr", "3b", 0, 0, 0.5], ["Zr", "9e", 0.5, 0, 0], ["O", "6c", 0, 0, 0.1245], ["O", "18h", 0.14, 0.86, 0.445], ["O", "18h", 0.1399, 0.8601, 0.6954]], "relaxed_in": "r²SCAN", "starting_structure": "a guess, made by putting other elements into another crystal's structure, with its cell estimated from like compounds, by learned potentials and a fit to DFT's volumes"}, "values": {"sites": {"Am": {"Vzz_1e21_V_per_m2": null}, "Cm": {"Vzz_1e21_V_per_m2": null}, "Zr1": {"Vzz_1e21_V_per_m2": 13.7, "asymmetry": 0.0, "isotope": "91Zr", "quadrupole_coupling_size_MHz": 58.4, "highest_NQR_line_MHz": 17.5}, "Zr2": {"Vzz_1e21_V_per_m2": 13.8, "asymmetry": 0.03, "isotope": "91Zr", "quadrupole_coupling_size_MHz": 58.7, "highest_NQR_line_MHz": 17.6}, "O1": {"Vzz_1e21_V_per_m2": 0.49, "asymmetry": 0.02, "Vzz_axis": "along c (towards a neighbouring Am)", "isotope": "17O", "quadrupole_coupling_size_MHz": 0.301, "highest_NQR_line_MHz": 0.09}, "O2": {"Vzz_1e21_V_per_m2": -2.46, "asymmetry": 0.99, "isotope": "17O", "quadrupole_coupling_size_MHz": 1.52, "highest_NQR_line_MHz": 0.404}, "O3": {"Vzz_1e21_V_per_m2": 2.57, "asymmetry": 0.95, "Vzz_axis": "at 64° to its shortest bond (to Zr)", "isotope": "17O", "quadrupole_coupling_size_MHz": 1.59, "highest_NQR_line_MHz": 0.424}}}, "ground_state": {"method": "r²SCAN", "program": "dft", "energy_above_hull_meV_per_atom": 1, "magnetic_order": "ferrimagnetic", "kind_of_order_is_decided_in_this_method": false}, "notes_on_the_results": {"notes": ["In 10²¹ V/m², Vzz comes out as −39.3 (asymmetry 0.01) at Am and −42.6 (asymmetry 0.04) at Cm. That isn't given as a value, since the f shell may be partly filled, and this calculation can't be relied on for which of its orbitals are filled.", "By Löwdin's projections, O1's p orbital along the axis of Vzz holds 1.63 electrons, and the two across it 1.64 each on average; O2's p orbital along the axis of Vzz holds 1.67 electrons, and the two across it 1.66 each on average; O3's p orbital along the axis of Vzz holds 1.64 electrons, and the two across it 1.67 each on average. These counts move charge from anions to cations, so they compare only between sites with like neighbours, and to about 0.03 electron. In our tests an imbalance of under 0.2 electron followed the gradient poorly.", "Where the asymmetry is near 1, Vzz's sign and axis say little.", "The remaining notes are on the crystal's structure and ground state.", "The magnetic order is undecided, since the lowest states are too close to rank with confidence.", "The gap depends on the order: in r²SCAN and on the same k-points, another state, with opposed spins and no net moment, has a gap that is 0.06 eV wider."]}, "run_times": {"this_property": ["r²SCAN single point with electric field gradients (22 atoms, 128 k-points, spin-polarised): 51 s on 16 vCPUs (Intel Xeon).", "r²SCAN single point (22 atoms, 128 k-points, spin-polarised): 47 s on 16 vCPUs (Intel Xeon).", "Together these used 26 vCPU-minutes."]}}